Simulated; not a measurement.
{"formula": "RbPbNpO6", "space_group": "Imma", "property": "electric field gradients and quadrupole couplings", "method": {"name": "r²SCAN", "program": "dft", "known_error": "In our tests on 74 crystals, 83 quadrupole couplings of various elements lay typically 10% from the measured ones, and within 25% four times in five, though small ones can be far off."}, "notes": ["The gradients are for atoms at rest. Vzz is the tensor's principal value of largest size. A coupling is the size of eQVzz/h, for the isotope's tabulated quadrupole moment Q (Stone, IAEA, INDC(NDS)-0833, 2021). A site's number counts its element's sites in the structure's order. The gradients are calculated with harder PAW data than usual, which can change the gradients at elements other than Np by about a tenth.", "Spin–orbit coupling is left out, which can move the gradients at and beside Pb and Np. In our tests it moved some heavy elements' by next to nothing, and Bi's in Bi₂Se₃ by over half.", "The remaining notes are on the crystal's structure and ground state.", "The ground state's two gaps alone don't show whether spin–orbit coupling has inverted the bands.", "Where empty 5f levels set the gap, that in r²SCAN can be far narrower than a hybrid functional's, and we haven't tested it against measurement.", "With spin–orbit coupling a gap in r²SCAN is usually too narrow, unless the bands are inverted, so it needn't be nearer the real one than the gap without."], "caution": "Some of these results are doubtful; see the notes after them.", "values": {"sites": {"Rb": {"Vzz_1e21_V_per_m2": -1.47, "asymmetry": 0.11, "isotope": "87Rb", "quadrupole_coupling_size_MHz": 4.74, "highest_NQR_line_MHz": 2.38}, "Pb": {"Vzz_1e21_V_per_m2": -44.7, "asymmetry": 0.06}, "Np": {"Vzz_1e21_V_per_m2": -38.7, "asymmetry": 0.18, "Vzz_axis": "towards a neighbouring O"}, "O1": {"Vzz_1e21_V_per_m2": -13.1, "asymmetry": 0.85, "isotope": "17O", "quadrupole_coupling_size_MHz": 8.11, "highest_NQR_line_MHz": 2.2}, "O2": {"Vzz_1e21_V_per_m2": 3.52, "asymmetry": 0.12, "isotope": "17O", "quadrupole_coupling_size_MHz": 2.18, "highest_NQR_line_MHz": 0.652}, "O3": {"Vzz_1e21_V_per_m2": 6.52, "asymmetry": 0.37, "isotope": "17O", "quadrupole_coupling_size_MHz": 4.04, "highest_NQR_line_MHz": 1.18}}}, "structure": {"cell": {"a": 7.424, "b": 8.039, "c": 11.147}, "sites": [["Rb", "4e", 0, 0.25, 0.5933], ["Pb", "4c", 0.25, 0.25, 0.25], ["Np", "4a", 0, 0, 0], ["O", "4e", 0, 0.25, 0.3325], ["O", "4e", 0, 0.25, 0.9464], ["O", "16j", 0.1872, 0.0511, 0.1178]], "relaxed_in": "r²SCAN", "starting_structure": "a calculated one from the Alexandria database"}, "ground_state": {"method": "r²SCAN", "program": "dft", "energy_above_hull_meV_per_atom": 108, "magnetic_order": "none"}, "notes_on_the_results": {"notes": ["Where the asymmetry is near 1, Vzz's sign and axis say little."]}, "run_times": {"this_property": ["r²SCAN single point with electric field gradients (18 atoms, 5×5×5 k-mesh, 800 eV cutoff): 2.1 min on 4 vCPUs (Intel Xeon)."]}}